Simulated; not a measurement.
{"formula": "YBiO3", "space_group": "R3c", "property": "point defect", "of": {"defect": "interstitial H"}, "method": {"name": "r²SCAN supercell at one k-point, searched from several starting structures in PBEsol, corrected for its size, and set against HSE06's band edges", "program": "VASP 6.6.1, with our DFT code for the band edges and the permittivity, and pydefect 0.10.1 for the correction", "known_error": "Hydrogen's levels were 0.07 eV from measured ones on average in eight semiconductors, though in wide gaps it came out deep where a shallow state is also seen; formation energies were 0.5 eV off for Schottky and Frenkel pairs, nearly all in halides, and a like calculation of neutral oxygen vacancies was 0.8 eV off."}, "notes": ["Charges from +1 to −3 were calculated, in a supercell of 60 atoms whose images lie 10.5 Å apart. There, at one mean-value k-point, away from Γ, VASP relaxed 16 defect structures with PBEsol, and then, with r²SCAN, the best at each charge that the defect held. A relaxation stops, often at its first step in the second functional, once it is predicted to gain under 4 meV more in the first or 8 meV in the second, and that gain is counted. One that runs out of steps may have up to 50 meV left. The size correction (after Kumagai and Oba) uses a static permittivity of 21 to 26 by axis.", "A charge more negative than −1 would be unusual for this defect, and isn't counted. Its last electrons may be trapped on the host's atoms beside it. Whether a charge more negative than −1 is stable isn't known, since that turns on an energy that this method can't give.", "Only its likeliest places were calculated, so a lower one may have been missed. Only the nearest neighbours are listed, so longer bonds may be left out. In such a compound of Bi, HSE06's gap may be too wide as well as too narrow, and the levels' depths err with it. The edges' error also passes into the formation energies of charged states, and of those with a shallow or localised carrier.", "The remaining notes are on the crystal's structure and ground state.", "With spin–orbit coupling a gap in r²SCAN is usually too narrow, so it needn't be nearer the real one than the gap without."], "caution": "Some of these results are doubtful; see the notes after them.", "values": {"host_band_gap_eV": 4.3, "stable_charges": [1, -1], "further_charges_may_be_stable": true, "transition_levels": [{"charges": "+1/-1", "above_valence_band_eV": 2.95, "below_conduction_band_eV": 1.36}], "formation_energy_with_fermi_level_at_valence_band_top_eV": {"+1": -1.53, "-1": 4.37}, "formation_energy_with_fermi_level_in_mid_gap_eV": 0.62, "growth_for_these_energies": {"favours_the_defect": "most", "chemical_potentials_from_elements_at_0_K_eV": {"H": -0.71}, "in_equilibrium_with": ["H₂ gas at 1000 K and 1 bar"]}}, "structure": {"cell": {"a": 6.055, "c": 15.025}, "sites": [["Y", "6a", 0, 0, 0], ["Bi", "6a", 0, 0, 0.2119], ["O", "18b", 0.0464, 0.2907, 0.1118]], "relaxed_in": "r²SCAN", "starting_structure": "a calculated one from the Materials Project"}, "ground_state": {"method": "r²SCAN", "program": "our DFT code", "energy_above_hull_meV_per_atom": 65, "magnetic_order": "none"}, "notes_on_the_results": {"notes": ["Aligned by the mean electrostatic potential, HSE06's valence-band top lies 0.55 eV below r²SCAN's, and its conduction-band bottom 0.18 eV above r²SCAN's, whose gap is 3.57 eV with the supercell's settings. These values leave out spin–orbit coupling, which narrows the ground state's gap by 0.46 eV. Unless it is said below, a deep level stays put while those edges move, so its depth changes by that edge's shift.", "The level (+1/−1) takes more than one electron at once (negative U), and there the charge 0 lies 0.26 eV higher with its electron self-trapped (and its self-interaction taken out).", "At a charge of +1, it has 1 O at 0.99 Å. At a charge of −1, it has 1 Bi at 1.83 Å and 1 Y at 2.11 Å. At a charge of −3, it has 1 Bi at 1.80 Å, 1 O at 2.02 Å and 2 Y at 2.43 to 2.46 Å, and one O atom has moved 1.1 Å away from it.", "The following capture's numbers are only for information, and aren't settled, since one of its two states is never stable. At a charge of 0 the defect can capture a hole from the valence-band top, which frees 3.21 eV. The atoms then move, by 6.2 amu^½ Å in mass-weighted distance, and give 1.53 eV to phonons, so the emission peaks at 1.68 eV. Of that relaxation, 0.32 eV is the correction for the cell's size, mostly for the ions' polarisation beyond it. The motion and its forces are only those within the cell. By the forces that set off that motion, the phonons' mean energy is 36 meV, and so the Huang–Rhys factor is 42. That makes the band 0.55 eV wide at half its height in the cold, and 0.71 eV at 300 K. The two states' parabolas cross 0.46 eV up, which is the classical barrier to capture without light. Any error in HSE06's gap passes into these energies. This capture is at the level (+1/0), 3.21 eV above the valence-band top and 1.10 eV below the conduction-band bottom. That isn't among the levels above, since the state at a charge of 0 misses being stable by 0.26 eV where it comes nearest. In that state the electron traps itself. 59% of its orbital is on one Bi, with 10% on one O nearby. The Bi's 4 bonds to O, of 2.21 to 2.67 Å, change by between −0.14 and +0.61 Å. The Bi moves 0.37 Å relative to those neighbours.", "These numbers aren't settled, and are only for information. With the Fermi level at the valence-band top, the formation energy came out at 8.14 eV at a charge of −2 and 11.63 eV at −3. Counted from the valence-band top, the runs put the level (−1/−3) at 3.63 eV.", "With the Fermi level at the valence-band top, the formation energy is 1.68 eV at a charge of 0. By these runs that charge is never stable.", "H₂ is taken as no richer than at 1000 K and 1 bar, and all else is at 0 K. Steam and hydrogen's other gaseous compounds are counted only as solids at 0 K, so in a crystal that hydrogen reduces easily the true formation energy is higher. With the Fermi level less than 1.53 eV above the valence-band top its energy is below zero, so it would form until it had pushed the Fermi level back.", "The remaining notes are on the crystal's structure and ground state.", "Another structure of this formula, one built by analogy in space group C2/c, lies 14 meV per atom below the crystal.", "Without spin–orbit coupling, a wide gap in r²SCAN of an oxide of Bi is typically within about 10% of the measured edge of absorption."]}, "run_times": {"this_property": ["Our DFT code, r²SCAN single point (10 atoms, 4×4×4 k-mesh): 9 s on 4 vCPUs (Intel Xeon Platinum 8488C).", "Our DFT code, HSE06 single point with band energies (10 atoms, 3×3×3 k-mesh, bands at 4 k-points): 24 s on 16 vCPUs (AMD EPYC).", "Our DFT code, r²SCAN single point with band energies (10 atoms, 5×5×5 k-mesh, bands at 4 k-points): 8 s on 4 vCPUs (AMD EPYC).", "Our DFT code, r²SCAN DFPT Γ-point phonons, permittivity and Born charges with their ground state (10 atoms, 4×4×4 k-mesh, further k-points of its own for the field's response): 20 s on 16 vCPUs (AMD EPYC).", "pydefect, finite-size charge corrections, 27 runs: 2 to 4 s each on 4 vCPUs (AMD EPYC), summing to 78 s.", "Its runs, timed or not, include those on the perfect crystal, and any on an element, but not those behind its hull of competing phases."]}}